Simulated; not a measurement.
{"formula": "RbNaPb2As2", "space_group": "P3m1", "property": "phonon spectrum", "method": {"name": "harmonic phonons by finite displacements in r²SCAN+rVV10", "program": "The DFT code for the forces and phonopy 4.13 for the interpolation, with our own scripts for the force constants and sums", "known_error": "In our tests of r²SCAN on insulators without moments, the highest optical frequency at Γ, without any longitudinal shift, was typically 1.3% from the measured one (91 crystals) and the entropy at 298 K 1.2% (62), with nine in ten within about 6 and 4%, but one soft polar mode was 30% too low."}, "notes": ["The force constants are from frozen waves at 4 distinct wavevectors, on a superlattice that is at least 8 Å across.", "The LO–TO splitting is from Born charges and ε∞ found by perturbation theory with r²SCAN.", "The sums over the modes are given whether or not the crystal survives to each temperature, and leave out anharmonicity and thermal expansion.", "An instability between the calculated wavevectors could be missed, as could a weak one to a uniform strain.", "The Debye temperature is that of a Debye spectrum with the same mean frequency, and can lie far from the usual one, which rests on the sound waves.", "The dispersion's lines are in the reciprocal axes of the conventional cell, and run from Γ up to the wave that doubles the primitive cell. A point with * is interpolated, which is least sure for the lowest branches, and can make a real mode imaginary. At ζ = 0 the longitudinal modes have their shift for that direction. On a superlattice under 10 Å across, a low mode with * can be off by half or more, as one was in our test of HfVGe. Here the interpolation may well make the lowest modes too soft.", "Wavevectors q are in the reciprocal axes of the conventional cell.", "The vibrations are calculated without spin–orbit coupling, which can shift them with such heavy atoms.", "The remaining notes are on the crystal's structure and ground state.", "The ground state's two gaps alone don't show whether spin–orbit coupling has inverted the bands.", "Without spin–orbit coupling, the gap in r²SCAN+rVV10 of a compound of Pb, Bi or Po can be far wider than the real one, as it is in PbTe and Bi₂Te₃.", "With spin–orbit coupling a gap in r²SCAN+rVV10 is usually too narrow, unless the bands are inverted, so it needn't be nearer the real one than the gap without."], "caution": "Some of these results are doubtful; see the notes after them.", "values": {"has_imaginary_modes": false, "highest_frequency_cm-1": 191, "optical_frequencies_at_gamma_cm-1": [31, 31, 44, 67, 67, 94, 116, 116, 155, 161, 161, 164, 164, 181, 191], "frequencies_at_zone_boundary_cm-1": {"A": [20, 20, 22, 22, 28, 32, 68, 68, 102, 116, 116, 161, 161, 164, 164, 164, 187, 190], "M": [30, 35, 41, 46, 56, 65, 71, 85, 95, 113, 124, 140, 158, 160, 163, 164, 183, 185], "L": [32, 35, 38, 42, 64, 67, 72, 83, 92, 113, 125, 140, 159, 160, 163, 163, 184, 185]}, "dispersion_cm-1": {"(ζ, 0, 0)": {"ζ = 0": [0, 0, 0, 31, 31, 44, 67, 67, 94, 116, 116, 155, 161, 164, 164, 181, 182, 191], "ζ = 1/8*": [14, 16, 30, 34, 35, 38, 68, 73, 92, 115, 121, 151, 161, 164, 168, 178, 183, 188], "ζ = 1/4*": [17, 26, 32, 39, 47, 56, 69, 81, 88, 114, 128, 144, 160, 163, 168, 173, 178, 188], "ζ = 3/8*": [20, 33, 41, 44, 53, 67, 70, 84, 90, 113, 128, 140, 159, 162, 163, 167, 180, 187], "ζ = 1/2": [30, 35, 41, 46, 56, 65, 71, 85, 95, 113, 124, 140, 158, 160, 163, 164, 183, 185]}, "(ζ, ζ, 0)": {"ζ = 0": [0, 0, 0, 31, 31, 44, 67, 67, 94, 116, 116, 155, 161, 164, 164, 181, 182, 191], "ζ = 1/6*": [11, 33, 39, 45, 47, 54, 73, 82, 87, 117, 125, 142, 160, 163, 169, 174, 177, 184], "ζ = 1/4": [19, 39, 54, 56, 58, 61, 80, 82, 87, 119, 123, 131, 158, 160, 169, 171, 178, 180], "ζ = 1/3*": [17, 20, 47, 63, 65, 66, 81, 82, 84, 122, 128, 130, 160, 161, 168, 170, 173, 176], "ζ = 1/2": [30, 35, 41, 46, 56, 65, 71, 85, 95, 113, 124, 140, 158, 160, 163, 164, 183, 185]}, "(0, 0, ζ)": {"ζ = 0": [0, 0, 0, 31, 31, 45, 67, 67, 100, 116, 116, 161, 161, 164, 164, 164, 185, 191], "ζ = 1/8*": [6, 6, 8, 31, 31, 44, 67, 67, 100, 116, 116, 161, 161, 164, 164, 164, 185, 191], "ζ = 1/4*": [11, 11, 16, 29, 29, 41, 68, 68, 101, 116, 116, 161, 161, 164, 164, 164, 186, 191], "ζ = 3/8*": [16, 16, 23, 25, 25, 36, 68, 68, 101, 116, 116, 161, 161, 164, 164, 164, 187, 190], "ζ = 1/2": [20, 20, 22, 22, 28, 32, 68, 68, 102, 116, 116, 161, 161, 164, 164, 164, 187, 190]}}, "density_of_states": {"bin_width_cm-1": 10, "percent_of_modes": [0, 3, 5, 7, 7, 6, 5, 5, 9, 2, 0, 5, 6, 3, 2, 3, 16, 7, 7, 0]}, "mean_frequency_cm-1": 105, "mean_frequency_by_element_cm-1": {"Rb": 75, "Na": 133, "Pb": 72, "As": 139}, "debye_temperature_of_the_mean_frequency_K": 202, "widest_gap_cm-1": 11, "branch_groups": [{"branches": 9, "range_cm-1": [0, 102], "kinetic_energy_percent": {"Pb": 51, "Rb": 32, "As": 15}}, {"branches": 9, "range_cm-1": [113, 191], "kinetic_energy_percent": {"As": 52, "Na": 31, "Pb": 15}}], "zero_point_energy_meV_per_atom": 19.5, "vibrational_free_energy_meV_per_atom": {"50 K": 17, "100 K": 9, "200 K": -23, "298 K": -67, "600 K": -244, "1000 K": -540}, "vibrational_entropy_J_per_K_mol_atoms": {"50 K": 10.7, "100 K": 22.3, "200 K": 37.7, "298 K": 47.2, "600 K": 64.4, "1000 K": 77.1}, "isochoric_heat_capacity_J_per_K_mol_atoms": {"50 K": 13.1, "100 K": 20.1, "200 K": 23.5, "298 K": 24.3, "600 K": 24.8, "1000 K": 24.9}, "isochoric_specific_heat_at_298_K_J_per_g_K": 0.217, "mean_on_site_force_constant_N_per_m": {"Rb": 32, "Na": 25, "Pb": 95, "As": 98}, "rms_displacement_along_one_axis_at_298_K_Å": null, "rms_displacement_along_one_axis_at_0_K_Å": null, "rms_displacement_by_axis_at_298_K_Å": null}, "structure": {"cell": {"a": 4.255, "c": 11.932}, "sites": [["Rb", "1a", 0, 0, 0], ["Na", "1b", "1/3", "2/3", 0.4957], ["Pb", "1c", "2/3", "1/3", 0.3029], ["Pb", "1c", "2/3", "1/3", 0.7532], ["As", "1a", 0, 0, 0.6367], ["As", "1b", "1/3", "2/3", 0.1887]], "relaxed_in": "r²SCAN+rVV10", "starting_structure": "a calculated one from the Open Quantum Materials Database"}, "ground_state": {"method": "r²SCAN+rVV10", "program": "dft", "energy_above_hull_meV_per_atom": 3, "magnetic_order": "none"}, "notes_on_the_results": {"notes": ["No mode is imaginary at the wavevectors that were calculated. Between them the interpolation dips to 6i cm⁻¹ in a few modes, which is probably its own error. Calculated directly at q = (1/4, 1/4, 0), where it gave 6i, the lowest mode is 19 cm⁻¹.", "The optical frequencies at Γ are without the shift of the longitudinal modes, which takes none above the highest.", "The zone's boundary is listed only where a wave doubles the cell. The softest mode there has 65% of its kinetic energy on Pb, 22% on As and 10% on Rb, and moves the atoms mostly perpendicular to c.", "The displacements are unsettled and may be far off, and the sums at 50 to 200 K are less sure than the rest, since they rest on the longest waves, which the interpolation makes too soft."]}, "run_times": {"this_property": ["r²SCAN+rVV10 single point (6 atoms, 400 k-points): 39 s on 4 vCPUs (Intel Xeon).", "r²SCAN+rVV10 single point, 52 runs: from 14 s (6 atoms, 400 k-points) to 83 s (24 atoms, 72 k-points) on 16 vCPUs, summing to 33 min.", "r²SCAN DFPT permittivity and Born charges with their ground state (6 atoms, 243 k-points, 576-point k-mesh for the density and further k-points of its own for the field's response): 51 s on 16 vCPUs (Intel Xeon).", "phonopy, phonon spectrum and thermal properties from given force constants (6 atoms): 2 s on 4 vCPUs (Intel Xeon).", "phonopy, phonon density of states from given force constants (6 atoms): 2 s on 4 vCPUs (Intel Xeon).", "phonopy, phonon dispersion from given force constants (6 atoms): 1 s on 4 vCPUs (Intel Xeon).", "Together these used 9.2 vCPU-hours."]}}